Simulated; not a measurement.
{"formula": "Rb3NaPb2F9", "space_group": "P-3m1", "property": "Bader charges", "method": {"name": "r²SCAN, with Bader's analysis of the density", "program": "our DFT code", "known_error": "In our tests on over 100 crystals, our DFT code's and VASP's mean charges of an element differed by 0.01 e in the median, and by about 0.3 e at most, in perchlorates, where our DFT code's match a calculation with all the electrons."}, "notes": ["A Bader charge is not an oxidation state: in a salt it's usually smaller, and in an alloy it also counts how the atoms share the space.", "Our own script averages the atoms' charges, and gives any maximum of the density on a bond between two like atoms of a non-metal or metalloid to those atoms.", "Electrons between the atoms, as in an electride, count as an atom's unless the density has a maximum there.", "The values leave out spin–orbit coupling."], "caution": "The crystal's structure or ground state is in some doubt; see the notes after the results.", "values": {"mean_charges_e": {"Rb": 0.91, "Na": 0.9, "Pb": 1.75, "F": -0.79}, "mean_basin_volumes_Å3": {"Rb": 27.9, "Na": 7.8, "Pb": 18.4, "F": 17.7}}, "structure": {"cell": {"a": 6.425, "c": 8.034}, "sites": [["Rb", "1a", 0, 0, 0], ["Rb", "2d", "1/3", "2/3", 0.3573], ["Na", "1b", 0, 0, 0.5], ["Pb", "2d", "1/3", "2/3", 0.8213], ["F", "3e", 0.5, 0, 0], ["F", "6i", 0.168, 0.832, 0.659]], "relaxed_in": "r²SCAN", "starting_structure": "a calculated one from the Alexandria database"}, "ground_state": {"method": "r²SCAN", "program": "our DFT code", "energy_above_hull_meV_per_atom": 60, "magnetic_order": "none"}, "notes_on_the_results": {"notes": ["The remaining notes are on the crystal's structure and ground state.", "The ground state's Fermi level lies about 0.5 eV below a gap of about 4.4 eV, with 1 hole between them for every 15 atoms.", "In our runs, under 1% of the halogen-rich crystals that began from a measured structure were metals without moments. So the real crystal may distort, split its valences or take moments, and have a gap, though HSE06 seldom opened one in such a metal's own structure."]}, "run_times": {"this_property": ["Our DFT code, r²SCAN single point with Bader charges (15 atoms, 384 k-points): 15 s on 16 vCPUs (Intel Xeon)."]}}